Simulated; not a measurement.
{"formula": "Sr2MoO5", "space_group": "P1", "property": "band gap under pressure", "method": {"name": "r²SCAN, from cells of slightly less and more volume with the shape and atoms relaxed, at 0 K", "program": "dft", "known_error": "In our tests of r²SCAN on nine mostly stiff crystals without moments, the gap's dE/d ln V was on average 1.0 eV from the measured one and its dE/dP 7 meV per GPa, though a soft crystal's error per GPa can be many times that."}, "notes": ["The remaining notes are on the crystal's structure and ground state.", "The gap in r²SCAN is typically 20 to 30% too narrow, by our tests."], "values": {"gap_slope_with_pressure_meV_per_GPa": -42.0, "gap_slope_with_log_volume_eV": 2.38, "least_direct_gap_slope_with_log_volume_eV": 1.81, "hydrostatic_bulk_modulus_GPa": 56.7}, "structure": {"cell": {"a": 4.094, "b": 11.025, "c": 11.653, "alpha": 90.01, "beta": 90.03, "gamma": 90.13}, "sites": [["Sr", "1a", 0, 0, 0], ["Sr", "1a", 0.0018, 0.4998, 0.9296], ["Sr", "1a", 0.0087, 0.0083, 0.6485], ["Sr", "1a", 0.4815, 0.2941, 0.5], ["Sr", "1a", 0.4857, 0.2852, 0.1486], ["Sr", "1a", 0.4863, 0.7937, 0.43], ["Sr", "1a", 0.4991, 0.7855, 0.7813], ["Sr", "1a", 0.9906, 0.5084, 0.2809], ["Mo", "1a", 0.4266, 0.7272, 0.0953], ["Mo", "1a", 0.5748, 0.2271, 0.8344], ["Mo", "1a", 0.9138, 0.0664, 0.3347], ["Mo", "1a", 0.9155, 0.5668, 0.5953], ["O", "1a", 0.001, 0.8996, 0.8266], ["O", "1a", 0.0043, 0.2211, 0.8363], ["O", "1a", 0.4843, 0.0722, 0.3364], ["O", "1a", 0.486, 0.5731, 0.5936], ["O", "1a", 0.4944, 0.3943, 0.3265], ["O", "1a", 0.4941, 0.1672, 0.6947], ["O", "1a", 0.4956, 0.1366, 0.9606], ["O", "1a", 0.5008, 0.8846, 0.0755], ["O", "1a", 0.5019, 0.3845, 0.8539], ["O", "1a", 0.5049, 0.6365, 0.9692], ["O", "1a", 0.5056, 0.6674, 0.235], ["O", "1a", 0.507, 0.8942, 0.6032], ["O", "1a", 0.9861, 0.4092, 0.5759], ["O", "1a", 0.9912, 0.3993, 0.1029], ["O", "1a", 0.9888, 0.9092, 0.3545], ["O", "1a", 0.9917, 0.1572, 0.4608], ["O", "1a", 0.9939, 0.6569, 0.4688], ["O", "1a", 0.9969, 0.7211, 0.0933], ["O", "1a", 0.9951, 0.1265, 0.1951], ["O", "1a", 0.9984, 0.6268, 0.7348]], "relaxed_in": "r²SCAN", "starting_structure": "a calculated one from the Alexandria database"}, "ground_state": {"method": "r²SCAN", "program": "dft", "energy_above_hull_meV_per_atom": 69, "band_gap_eV": 2.17, "magnetic_order": "none"}, "notes_on_the_results": {"notes": ["With 2% less and more volume (steps of 0.02 in ln V), and the shape and atoms relaxed, the pressure changes by +1.19 and −1.07 GPa, which is a bulk modulus of 56.7 GPa. Each 1% of volume changes a by 0.25%, b by 0.54% and c by 0.21%, and the angles too.", "The r²SCAN gap changes by −44 meV when squeezed and by +51 meV when stretched, so dE/d ln V is 2.38 eV and dE/dP is −42.0 meV per GPa.", "The least direct gap changes by −33 meV when squeezed and by +40 meV when stretched, so its dE/d ln V is 1.81 eV and its dE/dP is −31.9 meV per GPa."]}, "run_times": {"this_property": ["r²SCAN relaxation in a fixed cell, 11 runs (32 atoms, 80 k-points): from 54 s (3 steps) to 2.7 min (6 steps) on 16 vCPUs (AMD EPYC), summing to 21 min.", "r²SCAN single point with band energies, 3 runs (32 atoms, bands at 35 k-points): from 21 s to 26 s (both of those: 16 k-points) on 16 vCPUs (AMD EPYC), summing to 71 s.", "Together these used 5.9 vCPU-hours."]}}